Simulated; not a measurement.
{"series": "On the (110) face of a rutile difluoride, a metal atom takes 1 NMe₂ in exchange for the surface's halide", "what_changes": "the compound", "about": "These values are gathered from the members' own records, and the series may have further members that aren't given here. A pair of members is compared in the methods that have both. The methods disagree on it if two put it in opposite orders, each by more than any stated margin, and it's otherwise too close to tell if one is within that margin. Signs are counted likewise. A percentage is null where the mean size is within the margin. Agreement between methods doesn't show that they're right.", "quantities": [{"quantity": "the energy to take up the last ligand from its acid, in eV", "methods_and_checks": ["A model of a step in thermal atomic layer etching. Materials and reagents are varied systematically, so this pair needn't be a known or workable etch. Each value is the energy of its equation's right side less the left, so a large positive one is a very unfavourable step. What isn't in square brackets is a gas. Each gas is the one written molecule, though some would condense or form dimers, as those of Al and Ga do strongly. Plane-wave PAW DFT, with no zero-point terms. Learned potentials proposed the structures, r²SCAN+rVV10 converged them, and any other method is a single point on those. RPBE has no dispersion term, so can put a state that dispersion binds, as it does a large adsorbed molecule, far too high. This sort missed our check against the temperatures at which chlorosilanes and TiCl₄ begin to etch fluoride powders, which tests only an order. Over 17 cases, the energy of an atom's whole removal from one flat face in r²SCAN+rVV10 put 28 of 38 like pairs (74%) in the measured order, where the mark was 75% and chance gives 50%. Those cases rest on seven slabs, and no other ligand or sort of surface was tested. With two or more ligands on the atom, one search alone can miss a far lower form. "], "members": [{"member": "MgF₂", "note": "[surface] + HNMe₂ → [Mg with 1 NMe₂] + HF. NMe₂ is dimethylamide.", "r²SCAN+rVV10": 2.5, "HSE06-D3(BJ)": 2.39, "rev-vdW-DF2": 2.43, "RPBE": 2.93, "ωB97M-V": 2.42}, {"member": "NiF₂", "note": "[surface] + HNMe₂ → [Ni with 1 NMe₂] + HF. NMe₂ is dimethylamide. HSE06-D3(BJ) is less sure here.", "r²SCAN+rVV10": 1.3, "HSE06-D3(BJ)": 1.48, "rev-vdW-DF2": 0.87, "RPBE": 1.59, "ωB97M-V": 1.39}, {"member": "ZnF₂", "note": "[surface] + HNMe₂ → [Zn with 1 NMe₂] + HF. NMe₂ is dimethylamide.", "r²SCAN+rVV10": 0.96, "HSE06-D3(BJ)": 1.12, "rev-vdW-DF2": 0.9, "RPBE": 1.79, "ωB97M-V": 0.94}], "agreement": {"margin": 0.03, "all methods but RPBE": {"on_each_member's_sign": {"agree": 3, "disagree": 0}, "on_each_pair's_order": {"agree": 2, "disagree": 0, "too_close_to_tell": 1}}, "all methods": {"on_each_member's_sign": {"agree": 3, "disagree": 0}, "on_each_pair's_order": {"agree": 2, "disagree": 1}}, "HSE06-D3(BJ) against r²SCAN+rVV10": {"on_each_member's_sign": {"agree": 3, "disagree": 0}, "on_each_pair's_order": {"agree": 3, "disagree": 0}, "mean_difference": 0.0767, "mean_absolute_difference_as_percent_of_the_mean_size": 9.5, "mean_absolute_difference_in_changes_between_members_as_percent_of_their_mean_size": 18.8}, "rev-vdW-DF2 against r²SCAN+rVV10": {"on_each_member's_sign": {"agree": 3, "disagree": 0}, "on_each_pair's_order": {"agree": 2, "disagree": 0, "too_close_to_tell": 1}, "mean_difference": -0.187, "mean_absolute_difference_as_percent_of_the_mean_size": 11.8, "mean_absolute_difference_in_changes_between_members_as_percent_of_their_mean_size": 24.0}, "ωB97M-V against r²SCAN+rVV10": {"on_each_member's_sign": {"agree": 3, "disagree": 0}, "on_each_pair's_order": {"agree": 3, "disagree": 0}, "mean_difference": -0.00333, "mean_absolute_difference_as_percent_of_the_mean_size": 4.0, "mean_absolute_difference_in_changes_between_members_as_percent_of_their_mean_size": 11.0}, "RPBE against r²SCAN+rVV10": {"on_each_member's_sign": {"agree": 3, "disagree": 0}, "on_each_pair's_order": {"agree": 2, "disagree": 1}, "mean_difference": 0.517, "mean_absolute_difference_as_percent_of_the_mean_size": 32.6, "mean_absolute_difference_in_changes_between_members_as_percent_of_their_mean_size": 35.1}}}, {"quantity": "the energy for the atom to leave with its ligands, in eV", "methods_and_checks": ["A model of a step in thermal atomic layer etching. Materials and reagents are varied systematically, so this pair needn't be a known or workable etch. Each value is the energy of its equation's right side less the left, so a large positive one is a very unfavourable step. What isn't in square brackets is a gas. Each gas is the one written molecule, though some would condense or form dimers, as those of Al and Ga do strongly. Plane-wave PAW DFT, with no zero-point terms. Learned potentials proposed the structures, r²SCAN+rVV10 converged them, and any other method is a single point on those. RPBE has no dispersion term, so can put a state that dispersion binds, as it does a large adsorbed molecule, far too high. This sort missed our check against the temperatures at which chlorosilanes and TiCl₄ begin to etch fluoride powders, which tests only an order. Over 17 cases, the energy of an atom's whole removal from one flat face in r²SCAN+rVV10 put 28 of 38 like pairs (74%) in the measured order, where the mark was 75% and chance gives 50%. Those cases rest on seven slabs, and no other ligand or sort of surface was tested. With two or more ligands on the atom, one search alone can miss a far lower form. "], "members": [{"member": "MgF₂", "note": "[Mg with 1 NMe₂] → [vacancy] + MgF(NMe₂). In r²SCAN+rVV10 the vacancy can heal by 1.0 eV.", "r²SCAN+rVV10": 5.17, "HSE06-D3(BJ)": 4.94, "rev-vdW-DF2": 4.39, "RPBE": 2.87, "ωB97M-V": 4.96}, {"member": "NiF₂", "note": "[Ni with 1 NMe₂] → [vacancy] + NiF(NMe₂). In r²SCAN+rVV10 the vacancy can heal by 0.9 eV. HSE06-D3(BJ) is less sure here.", "r²SCAN+rVV10": 4.34, "HSE06-D3(BJ)": 3.81, "rev-vdW-DF2": 3.09, "RPBE": 1.14, "ωB97M-V": 4.45}, {"member": "ZnF₂", "note": "[Zn with 1 NMe₂] → [vacancy] + ZnF(NMe₂). In r²SCAN+rVV10 the vacancy can heal by 0.7 eV.", "r²SCAN+rVV10": 3.63, "HSE06-D3(BJ)": 3.01, "rev-vdW-DF2": 2.71, "RPBE": 0.65, "ωB97M-V": 3.5}], "agreement": {"margin": 0.03, "all methods but RPBE": {"on_each_member's_sign": {"agree": 3, "disagree": 0}, "on_each_pair's_order": {"agree": 3, "disagree": 0}}, "all methods": {"on_each_member's_sign": {"agree": 3, "disagree": 0}, "on_each_pair's_order": {"agree": 3, "disagree": 0}}, "HSE06-D3(BJ) against r²SCAN+rVV10": {"on_each_member's_sign": {"agree": 3, "disagree": 0}, "on_each_pair's_order": {"agree": 3, "disagree": 0}, "mean_difference": -0.46, "mean_absolute_difference_as_percent_of_the_mean_size": 10.5, "mean_absolute_difference_in_changes_between_members_as_percent_of_their_mean_size": 25.3}, "rev-vdW-DF2 against r²SCAN+rVV10": {"on_each_member's_sign": {"agree": 3, "disagree": 0}, "on_each_pair's_order": {"agree": 3, "disagree": 0}, "mean_difference": -0.983, "mean_absolute_difference_as_percent_of_the_mean_size": 22.5, "mean_absolute_difference_in_changes_between_members_as_percent_of_their_mean_size": 30.5}, "ωB97M-V against r²SCAN+rVV10": {"on_each_member's_sign": {"agree": 3, "disagree": 0}, "on_each_pair's_order": {"agree": 3, "disagree": 0}, "mean_difference": -0.0767, "mean_absolute_difference_as_percent_of_the_mean_size": 3.4, "mean_absolute_difference_in_changes_between_members_as_percent_of_their_mean_size": 20.8}, "RPBE against r²SCAN+rVV10": {"on_each_member's_sign": {"agree": 3, "disagree": 0}, "on_each_pair's_order": {"agree": 3, "disagree": 0}, "mean_difference": -2.83, "mean_absolute_difference_as_percent_of_the_mean_size": 64.5, "mean_absolute_difference_in_changes_between_members_as_percent_of_their_mean_size": 58.4}}}, {"quantity": "the energy of the whole removal from this site, in eV", "methods_and_checks": ["A model of a step in thermal atomic layer etching. Materials and reagents are varied systematically, so this pair needn't be a known or workable etch. Each value is the energy of its equation's right side less the left, so a large positive one is a very unfavourable step. What isn't in square brackets is a gas. Each gas is the one written molecule, though some would condense or form dimers, as those of Al and Ga do strongly. Plane-wave PAW DFT, with no zero-point terms. Learned potentials proposed the structures, r²SCAN+rVV10 converged them, and any other method is a single point on those. RPBE has no dispersion term, so can put a state that dispersion binds, as it does a large adsorbed molecule, far too high. This sort missed our check against the temperatures at which chlorosilanes and TiCl₄ begin to etch fluoride powders, which tests only an order. Over 17 cases, the energy of an atom's whole removal from one flat face in r²SCAN+rVV10 put 28 of 38 like pairs (74%) in the measured order, where the mark was 75% and chance gives 50%. Those cases rest on seven slabs, and no other ligand or sort of surface was tested. With two or more ligands on the atom, one search alone can miss a far lower form. "], "members": [{"member": "MgF₂", "note": "[surface] + HNMe₂ → [vacancy] + MgF(NMe₂) + HF. In r²SCAN+rVV10 the vacancy can heal by 1.0 eV.", "r²SCAN+rVV10": 7.66, "HSE06-D3(BJ)": 7.33, "rev-vdW-DF2": 6.82, "RPBE": 5.8, "ωB97M-V": 7.38}, {"member": "NiF₂", "note": "[surface] + HNMe₂ → [vacancy] + NiF(NMe₂) + HF. In r²SCAN+rVV10 the vacancy can heal by 0.9 eV. HSE06-D3(BJ) is less sure here.", "r²SCAN+rVV10": 5.63, "HSE06-D3(BJ)": 5.29, "rev-vdW-DF2": 3.96, "RPBE": 2.73, "ωB97M-V": 5.84}, {"member": "ZnF₂", "note": "[surface] + HNMe₂ → [vacancy] + ZnF(NMe₂) + HF. In r²SCAN+rVV10 the vacancy can heal by 0.7 eV.", "r²SCAN+rVV10": 4.6, "HSE06-D3(BJ)": 4.14, "rev-vdW-DF2": 3.61, "RPBE": 2.44, "ωB97M-V": 4.44}], "agreement": {"margin": 0.03, "all methods but RPBE": {"on_each_member's_sign": {"agree": 3, "disagree": 0}, "on_each_pair's_order": {"agree": 3, "disagree": 0}}, "all methods": {"on_each_member's_sign": {"agree": 3, "disagree": 0}, "on_each_pair's_order": {"agree": 3, "disagree": 0}}, "HSE06-D3(BJ) against r²SCAN+rVV10": {"on_each_member's_sign": {"agree": 3, "disagree": 0}, "on_each_pair's_order": {"agree": 3, "disagree": 0}, "mean_difference": -0.377, "mean_absolute_difference_as_percent_of_the_mean_size": 6.3, "mean_absolute_difference_in_changes_between_members_as_percent_of_their_mean_size": 4.2}, "rev-vdW-DF2 against r²SCAN+rVV10": {"on_each_member's_sign": {"agree": 3, "disagree": 0}, "on_each_pair's_order": {"agree": 3, "disagree": 0}, "mean_difference": -1.17, "mean_absolute_difference_as_percent_of_the_mean_size": 19.6, "mean_absolute_difference_in_changes_between_members_as_percent_of_their_mean_size": 27.1}, "ωB97M-V against r²SCAN+rVV10": {"on_each_member's_sign": {"agree": 3, "disagree": 0}, "on_each_pair's_order": {"agree": 3, "disagree": 0}, "mean_difference": -0.0767, "mean_absolute_difference_as_percent_of_the_mean_size": 3.6, "mean_absolute_difference_in_changes_between_members_as_percent_of_their_mean_size": 16.0}, "RPBE against r²SCAN+rVV10": {"on_each_member's_sign": {"agree": 3, "disagree": 0}, "on_each_pair's_order": {"agree": 3, "disagree": 0}, "mean_difference": -2.31, "mean_absolute_difference_as_percent_of_the_mean_size": 38.7, "mean_absolute_difference_in_changes_between_members_as_percent_of_their_mean_size": 34.0}}}, {"quantity": "the energy of the whole removal from the bulk crystal, in eV", "methods_and_checks": ["A model of a step in thermal atomic layer etching. Materials and reagents are varied systematically, so this pair needn't be a known or workable etch. Each value is the energy of its equation's right side less the left, so a large positive one is a very unfavourable step. What isn't in square brackets is a gas. Each gas is the one written molecule, though some would condense or form dimers, as those of Al and Ga do strongly. Plane-wave PAW DFT, with no zero-point terms. Learned potentials proposed the structures, r²SCAN+rVV10 converged them, and any other method is a single point on those. RPBE has no dispersion term, so can put a state that dispersion binds, as it does a large adsorbed molecule, far too high. This sort missed our check against the temperatures at which chlorosilanes and TiCl₄ begin to etch fluoride powders, which tests only an order. Over 17 cases, the energy of an atom's whole removal from one flat face in r²SCAN+rVV10 put 28 of 38 like pairs (74%) in the measured order, where the mark was 75% and chance gives 50%. Those cases rest on seven slabs, and no other ligand or sort of surface was tested. With two or more ligands on the atom, one search alone can miss a far lower form. "], "members": [{"member": "MgF₂", "note": "[Mg's share of the crystal] + HNMe₂ → MgF(NMe₂) + HF.", "r²SCAN+rVV10": 5.83, "HSE06-D3(BJ)": 5.61, "rev-vdW-DF2": 5.22, "RPBE": 4.47, "ωB97M-V": 5.61}, {"member": "NiF₂", "note": "[Ni's share of the crystal] + HNMe₂ → NiF(NMe₂) + HF.", "r²SCAN+rVV10": 3.67, "HSE06-D3(BJ)": 3.48, "rev-vdW-DF2": 2.44, "RPBE": 1.64, "ωB97M-V": 3.85}, {"member": "ZnF₂", "note": "[Zn's share of the crystal] + HNMe₂ → ZnF(NMe₂) + HF.", "r²SCAN+rVV10": 3.42, "HSE06-D3(BJ)": 3.12, "rev-vdW-DF2": 2.69, "RPBE": 1.89, "ωB97M-V": 3.31}], "agreement": {"margin": 0.03, "all methods but RPBE": {"on_each_member's_sign": {"agree": 3, "disagree": 0}, "on_each_pair's_order": {"agree": 2, "disagree": 1}}, "all methods": {"on_each_member's_sign": {"agree": 3, "disagree": 0}, "on_each_pair's_order": {"agree": 2, "disagree": 1}}, "HSE06-D3(BJ) against r²SCAN+rVV10": {"on_each_member's_sign": {"agree": 3, "disagree": 0}, "on_each_pair's_order": {"agree": 3, "disagree": 0}, "mean_difference": -0.237, "mean_absolute_difference_as_percent_of_the_mean_size": 5.5, "mean_absolute_difference_in_changes_between_members_as_percent_of_their_mean_size": 4.6}, "rev-vdW-DF2 against r²SCAN+rVV10": {"on_each_member's_sign": {"agree": 3, "disagree": 0}, "on_each_pair's_order": {"agree": 2, "disagree": 1}, "mean_difference": -0.857, "mean_absolute_difference_as_percent_of_the_mean_size": 19.9, "mean_absolute_difference_in_changes_between_members_as_percent_of_their_mean_size": 25.7}, "ωB97M-V against r²SCAN+rVV10": {"on_each_member's_sign": {"agree": 3, "disagree": 0}, "on_each_pair's_order": {"agree": 3, "disagree": 0}, "mean_difference": -0.05, "mean_absolute_difference_as_percent_of_the_mean_size": 3.9, "mean_absolute_difference_in_changes_between_members_as_percent_of_their_mean_size": 16.6}, "RPBE against r²SCAN+rVV10": {"on_each_member's_sign": {"agree": 3, "disagree": 0}, "on_each_pair's_order": {"agree": 2, "disagree": 1}, "mean_difference": -1.64, "mean_absolute_difference_as_percent_of_the_mean_size": 38.1, "mean_absolute_difference_in_changes_between_members_as_percent_of_their_mean_size": 27.8}}}, {"quantity": "the energy to take up the last ligand from another reagent, in eV", "methods_and_checks": ["A model of a step in thermal atomic layer etching. Materials and reagents are varied systematically, so this pair needn't be a known or workable etch. Each value is the energy of its equation's right side less the left, so a large positive one is a very unfavourable step. What isn't in square brackets is a gas. Each gas is the one written molecule, though some would condense or form dimers, as those of Al and Ga do strongly. Plane-wave PAW DFT, with no zero-point terms. Learned potentials proposed the structures, r²SCAN+rVV10 converged them, and any other method is a single point on those. RPBE has no dispersion term, so can put a state that dispersion binds, as it does a large adsorbed molecule, far too high. This sort missed our check against the temperatures at which chlorosilanes and TiCl₄ begin to etch fluoride powders, which tests only an order. Over 17 cases, the energy of an atom's whole removal from one flat face in r²SCAN+rVV10 put 28 of 38 like pairs (74%) in the measured order, where the mark was 75% and chance gives 50%. Those cases rest on seven slabs, and no other ligand or sort of surface was tested. With two or more ligands on the atom, one search alone can miss a far lower form. "], "members": [{"member": "MgF₂", "note": "[surface] + Ga(NMe₂)₃ → [Mg with 1 NMe₂] + GaF(NMe₂)₂.", "r²SCAN+rVV10": 1.76, "HSE06-D3(BJ)": 1.7, "rev-vdW-DF2": 1.74, "RPBE": 2.02, "ωB97M-V": 1.72}, {"member": "NiF₂", "note": "[surface] + Ga(NMe₂)₃ → [Ni with 1 NMe₂] + GaF(NMe₂)₂. HSE06-D3(BJ) is less sure here.", "r²SCAN+rVV10": 0.56, "HSE06-D3(BJ)": 0.8, "rev-vdW-DF2": 0.18, "RPBE": 0.68, "ωB97M-V": 0.69}, {"member": "ZnF₂", "note": "[surface] + Ga(NMe₂)₃ → [Zn with 1 NMe₂] + GaF(NMe₂)₂.", "r²SCAN+rVV10": 0.23, "HSE06-D3(BJ)": 0.44, "rev-vdW-DF2": 0.21, "ωB97M-V": 0.24}]}, {"quantity": "the energy of the whole removal from this site by that reagent, in eV", "methods_and_checks": ["A model of a step in thermal atomic layer etching. Materials and reagents are varied systematically, so this pair needn't be a known or workable etch. Each value is the energy of its equation's right side less the left, so a large positive one is a very unfavourable step. What isn't in square brackets is a gas. Each gas is the one written molecule, though some would condense or form dimers, as those of Al and Ga do strongly. Plane-wave PAW DFT, with no zero-point terms. Learned potentials proposed the structures, r²SCAN+rVV10 converged them, and any other method is a single point on those. RPBE has no dispersion term, so can put a state that dispersion binds, as it does a large adsorbed molecule, far too high. This sort missed our check against the temperatures at which chlorosilanes and TiCl₄ begin to etch fluoride powders, which tests only an order. Over 17 cases, the energy of an atom's whole removal from one flat face in r²SCAN+rVV10 put 28 of 38 like pairs (74%) in the measured order, where the mark was 75% and chance gives 50%. Those cases rest on seven slabs, and no other ligand or sort of surface was tested. With two or more ligands on the atom, one search alone can miss a far lower form. "], "members": [{"member": "MgF₂", "note": "[surface] + Ga(NMe₂)₃ → [vacancy] + MgF(NMe₂) + GaF(NMe₂)₂. In r²SCAN+rVV10 the vacancy can heal by 1.0 eV.", "r²SCAN+rVV10": 6.93, "HSE06-D3(BJ)": 6.64, "rev-vdW-DF2": 6.13, "RPBE": 4.89, "ωB97M-V": 6.68}, {"member": "NiF₂", "note": "[surface] + Ga(NMe₂)₃ → [vacancy] + NiF(NMe₂) + GaF(NMe₂)₂. In r²SCAN+rVV10 the vacancy can heal by 0.9 eV. HSE06-D3(BJ) is less sure here.", "r²SCAN+rVV10": 4.9, "HSE06-D3(BJ)": 4.61, "rev-vdW-DF2": 3.26, "RPBE": 1.82, "ωB97M-V": 5.14}, {"member": "ZnF₂", "note": "[surface] + Ga(NMe₂)₃ → [vacancy] + ZnF(NMe₂) + GaF(NMe₂)₂. In r²SCAN+rVV10 the vacancy can heal by 0.7 eV.", "r²SCAN+rVV10": 3.86, "HSE06-D3(BJ)": 3.45, "rev-vdW-DF2": 2.92, "RPBE": 1.53, "ωB97M-V": 3.74}], "agreement": {"margin": 0.03, "all methods but RPBE": {"on_each_member's_sign": {"agree": 3, "disagree": 0}, "on_each_pair's_order": {"agree": 3, "disagree": 0}}, "all methods": {"on_each_member's_sign": {"agree": 3, "disagree": 0}, "on_each_pair's_order": {"agree": 3, "disagree": 0}}, "HSE06-D3(BJ) against r²SCAN+rVV10": {"on_each_member's_sign": {"agree": 3, "disagree": 0}, "on_each_pair's_order": {"agree": 3, "disagree": 0}, "mean_difference": -0.33, "mean_absolute_difference_as_percent_of_the_mean_size": 6.3, "mean_absolute_difference_in_changes_between_members_as_percent_of_their_mean_size": 3.9}, "rev-vdW-DF2 against r²SCAN+rVV10": {"on_each_member's_sign": {"agree": 3, "disagree": 0}, "on_each_pair's_order": {"agree": 3, "disagree": 0}, "mean_difference": -1.13, "mean_absolute_difference_as_percent_of_the_mean_size": 21.5, "mean_absolute_difference_in_changes_between_members_as_percent_of_their_mean_size": 27.4}, "ωB97M-V against r²SCAN+rVV10": {"on_each_member's_sign": {"agree": 3, "disagree": 0}, "on_each_pair's_order": {"agree": 3, "disagree": 0}, "mean_difference": -0.0433, "mean_absolute_difference_as_percent_of_the_mean_size": 3.9, "mean_absolute_difference_in_changes_between_members_as_percent_of_their_mean_size": 16.0}, "RPBE against r²SCAN+rVV10": {"on_each_member's_sign": {"agree": 3, "disagree": 0}, "on_each_pair's_order": {"agree": 3, "disagree": 0}, "mean_difference": -2.48, "mean_absolute_difference_as_percent_of_the_mean_size": 47.5, "mean_absolute_difference_in_changes_between_members_as_percent_of_their_mean_size": 33.9}}}]}